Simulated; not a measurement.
{"formula": "Y4N2Se2S", "space_group": "C2/m", "property": "orbital make-up of the electronic states", "method": {"name": "r²SCAN, with Löwdin's projections of the states", "program": "our DFT code", "known_error": "In our tests on 61 crystals, our DFT code and VASP agreed within 0.05 eV on a centre and 1 point on a share nine times in ten, but another choice of orbitals often changes a share by 10 to 60% of itself, and typically moves a centre by 0.1 eV, or by 0.3 for an early metal's d and 0.7 for a metal's p."}, "notes": ["Our DFT code projects the states on free atoms' orbitals, made orthogonal by Löwdin's method, and our own script averages over energy, so counts and shares are approximate.", "A shell's centre is the mean energy of the middle 80% of its filled states, over all its element's atoms, and its marks are the means around their 10% and 90% points. Its count includes its share of the bonds, so a formally empty shell has one too.", "What a shell has below the lowest energy that is counted, as in the 2s bands of N, O and F, is left out, so its count can be short.", "Energies are from the valence-band top, and states are counted down to −12 eV. A shell may have gaps between its marks, so its centre is a mean and needn't be a level. Weight in a distant band can pull a mark far out, and the centre too.", "The shares of the highest filled and the lowest empty state are means over any states that are degenerate with them. Those within 0.3 eV can differ, since a flatter band nearby can outweigh that state.", "The rest of the states lies in shells that aren't named, such as most elements' outer s, or in no orbital, as between the atoms. Most metals' empty p shells aren't projected on, so their neighbours' counts and shares take in part of that weight.", "The d shell of Y is wide enough to take in part of the neighbours' states, so its weight in the filled states can be too high.", "These states are calculated without spin–orbit coupling, which would split Se 4p.", "The remaining notes are on the crystal's structure and ground state.", "The gap in r²SCAN is typically 20 to 30% too narrow, by our tests."], "values": {"filled_shells": {"Y 4d": {"electrons_per_atom": 1.6, "centre_eV": -2.13, "lower_mark_eV": -7.6, "upper_mark_eV": -0.8}, "N 2p": {"electrons_per_atom": 4.1, "centre_eV": -1.21, "lower_mark_eV": -2.3, "upper_mark_eV": -0.5}, "Se 4p": {"electrons_per_atom": 4.8, "centre_eV": -1.92, "lower_mark_eV": -3.2, "upper_mark_eV": -0.7}, "S 3p": {"electrons_per_atom": 4.8, "centre_eV": -3.0, "lower_mark_eV": -3.8, "upper_mark_eV": -1.4}}, "shares_within_0.3_eV_of_the_valence_band_top_percent": {"N 2p": 58, "S 3p": 18, "Se 4p": 11, "Y 4d": 10, "the rest": 4}, "shares_within_0.3_eV_of_the_conduction_band_bottom_percent": {"Y 4d": 81, "Se 4p": 9, "N 2p": 3, "S 3p": 1, "the rest": 6}, "shares_of_the_highest_filled_state_percent": {"N 2p": 61, "S 3p": 22, "Y 4d": 7, "Se 4p": 7, "the rest": 3}, "shares_of_the_lowest_empty_state_percent": {"Y 4d": 81, "Se 4p": 9, "N 2p": 4, "the rest": 7}}, "structure": {"cell": {"a": 13.254, "b": 3.905, "c": 10.077, "beta": 129.8}, "sites": [["Y", "4i", 0.241, 0, 0.3561], ["Y", "4i", 0.4415, 0, 0.1438], ["N", "4i", 0.3531, 0, 0.6403], ["Se", "4i", 0.165, 0, 0.7725], ["S", "2a", 0, 0, 0]], "relaxed_in": "r²SCAN", "starting_structure": "a calculated one, made by putting other elements into a structure from the Materials Project or the Crystallography Open Database and relaxing it with the learned potential PET-OMat"}, "ground_state": {"method": "r²SCAN", "program": "our DFT code", "energy_above_hull_meV_per_atom": 0, "magnetic_order": "none"}, "repeats": [{"of": "the analysis of the shells", "report": ["Our own script projected VASP's r²SCAN states of our DFT code's structure on free atoms' orbitals, made orthogonal by Löwdin's method, so counts and shares are approximate.", "Filled states per atom, of the shells that this analysis covers, with their centre, and in brackets their mean energies around the 10% and the 90% mark: Y 4d, 1.6 electrons at −2.12 eV (−7.42 to −0.82); N 2p, 4.0 electrons at −1.20 eV (−2.26 to −0.49); Se 4p, 4.7 electrons at −1.92 eV (−3.14 to −0.68); S 3p, 4.7 electrons at −2.99 eV (−3.84 to −1.35).", "Energies are from the valence-band top, and states are counted down to −12 eV. A shell may have gaps between its marks, and a little weight in a distant band can pull either one far out. The d shell of Y is wide enough to take in part of its neighbours' states, so its count can be too high."]}, {"of": "the analysis of the band edges", "report": ["Our own script projected VASP's r²SCAN states of our DFT code's structure on free atoms' orbitals, made orthogonal by Löwdin's method, so counts and shares are approximate.", "States within 0.3 eV of the valence-band top: 57% N 2p, 19% S 3p, 10% Se 4p, 10% Y 4d and 4% in other orbitals. The highest filled state itself is 60% N 2p, 22% S 3p, 7% Y 4d, 7% Se 4p and 4% in other orbitals. The d shell of Y is wide enough to take in part of its neighbours' states, so its share can be too high.", "States within 0.3 eV of the conduction-band bottom: 81% Y 4d, 9% Se 4p, 3% N 2p, 1% S 3p and 6% in other orbitals. The lowest empty state itself is 81% Y 4d, 8% Se 4p, 4% N 2p and 7% in other orbitals.", "The analysis covers only Y 4d, N 2p, Se 4p and S 3p, so any other shell, such as the s of Y, counts among the other orbitals, however large its part."]}], "run_times": {"this_property": ["Our DFT code, r²SCAN single point with density of states (9 atoms, 7×7×7 k-mesh, 15×15×15 k-mesh for the density of states): 50 s on 16 vCPUs (AMD EPYC)."]}}